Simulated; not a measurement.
{"material": "Cu(001) on CeO₂(111) (fluorite structure)", "family": "metal films on oxides and halides", "design": {"metal": "Cu(001)", "substrate": "CeO2(111)"}, "interface": "Cu(001) on CeO₂(111) (fluorite structure)", "metal_structure": "fcc", "model": "A clean film on a clean face, at 0 K. It is strained to a common cell with at least six of its atoms to a layer, and never to a smaller one or a multiple of that, even where the two lattices match, so it usually meets the face at many different sites. The work of adhesion is the work to part them, or twice the metal's surface energy if that is less. The contact angle follows from it by the Young–Dupré equation.", "method": "r²SCAN+rVV10 with PAW at 450 eV, in the DFT code. The learned potential PET-MAD searched for the face's reconstruction and the film's placing, and DFT relaxed the lowest that it found, with the ceramic's lower half held and the film's outer layers rigid. There is no dipole correction. Each material's crystal and surface energy, and an insulator's band edges, were calculated once beforehand, and aren't among this design's timed runs.", "check_against_measurements": {"summary": "The work of adhesion was compared with published wetting, mostly read at second hand (Harding 1970, Ogino 1973, Li 1992, Gladkikh 2015, and others). Nearly all is of liquid drops, whose works were divided by 0.78, the median ratio of the liquids' measured tensions to the calculated surface energies. On 46 pairs, changes were 0.73 J/m² off, against 0.84 for predicting none, but changes of substrate alone were no better than predicting none, and Fe, Co and Ni on silica came out about 1 J/m² too low. So the least change is supported only for a change of metal. A single contact angle, fitted to all pairs, does better, at 0.60. Pairs that reacted in the laboratory were left out, though some are allowed here, such as Ti on MgO. The angle was not scored, and the height and the barrier are unchecked. Three pairs that were found later, on Y₂O₃ and BaTiO₃, were missed by 0.4 to 0.6 J/m², and leave those figures nearly as they are. Only 16 of the listed crystals were compared, so the rest are unchecked, as are films of Sb, Bi and compounds.", "properties": {"work of adhesion": {"bar": "missed, with an error in a change of 0.73 J/m² where at most 0.45 was allowed, and 73% of signs right where 80% were needed", "least_change_taken_as_resolved": "0.8 J/m²"}}, "failed": {"a work of adhesion's change between two substrates": "an error in a change of 0.68 J/m², against a bar of 0.45 and 0.60 for predicting no change"}}, "warnings": ["A barrier below about 1 eV may be no barrier at all, since r²SCAN's Fermi level stops near its own conduction edge, which lies up to 0.8 eV below HSE06's.", "There is no Hubbard U, and no spin unless the metal is a magnet, so electrons that pass to the oxide's cations are poorly described."], "work_of_adhesion_J_per_m2": 1.37, "work_to_part_J_per_m2": 1.37, "work_to_part_before_sides_relax_J_per_m2": 1.91, "work_to_part_by_PET_MAD_J_per_m2": 1.25, "given_back_as_sides_relax_J_per_m2": {"film": 0.07, "ceramic": 0.47}, "contact_angle_degrees": 109, "metal_surface_energy_J_per_m2": 2.02, "ceramic_surface_energy_mean_of_both_faces_J_per_m2": 1.06, "first_layer_above_highest_ceramic_atom_angstrom": 1.66, "first_layer_to_nearest_ceramic_atom": {"Cu–O": {"least_angstrom": 1.94, "mean_angstrom": 2.25, "film_atoms": 12, "film_atoms_near_the_least": 9, "near_means_within_angstrom": 0.35}, "Cu–Ce": {"least_angstrom": 3.04, "mean_angstrom": 3.18, "film_atoms": 12, "film_atoms_near_the_least": 11, "near_means_within_angstrom": 0.35}}, "in_the_top_angstrom_of_a_cell_of_the_bare_face": "1 O and 1 Ce", "area_angstrom2": 76.4, "film_principal_strains": [0.0367, -0.0319], "angle_as_laid_between_film_shortest_in_plane_bond_and_face_shortest_repeat_degrees": 0.0, "k_mesh": [4, 3, 1], "electron_barrier_with_HSE06_edges_eV": 0.8, "ceramic_HSE06_gap_on_its_mesh_eV": 3.7, "barrier_range_over_the_middle_atoms_eV": 0.37, "barrier_definition": "The bulk's HSE06 conduction edge, lined up on the electrostatic potential at the slab's middle atoms, less the slab's r²SCAN+rVV10 Fermi level. The range is the span of those atoms' line-ups. That span is between single sites of a thin, relaxed slab, and isn't the mean's error. In 173 test designs the innermost atoms alone moved the mean by at most about 0.25 eV.", "bulk_HSE06_and_r2SCAN_edges_seconds_on_16_CPUs": 5, "structure_relaxed_by_PET_MAD": {"cell_angstrom": [[-3.833, 6.639, 0.0], [-7.666, -6.639, 0.0], [0.0, 0.0, 26.225]], "elements": ["O", "O", "O", "O", "O", "O", "Ce", "Ce", "Ce", "Ce", "Ce", "Ce", "O", "O", "O", "O", "O", "O", "O", "O", "O", "O", "O", "O", "Ce", "Ce", "Ce", "Ce", "Ce", "Ce", "O", "O", "O", "O", "O", "O", "O", "O", "O", "O", "O", "O", "Ce", "Ce", "Ce", "Ce", "Ce", "Ce", "O", "O", "O", "O", "O", "O", "Cu", "Cu", "Cu", "Cu", "Cu", "Cu", "Cu", "Cu", "Cu", "Cu", "Cu", "Cu", "Cu", "Cu", "Cu", "Cu", "Cu", "Cu", "Cu", "Cu", "Cu", "Cu", "Cu", "Cu", "Cu", "Cu", "Cu", "Cu", "Cu", "Cu", "Cu", "Cu", "Cu", "Cu", "Cu", "Cu", "Cu", "Cu", "Cu", "Cu", "Cu", "Cu", "Cu", "Cu", "Cu", "Cu", "Cu", "Cu"], "positions_angstrom": [[-3.835, 2.213, 5.5], [-9.584, -1.107, 5.5], [-1.918, -1.107, 5.5], [-7.668, -4.427, 5.5], [-5.751, -1.107, 5.5], [-7.668, 2.213, 5.5], [-5.751, 1.107, 6.263], [-3.835, 4.426, 6.263], [-3.835, -2.213, 6.263], [-1.918, 1.107, 6.263], [-7.668, -2.213, 6.263], [-9.585, 1.107, 6.263], [-7.668, -0.0, 7.05], [-5.751, 3.319, 7.05], [-5.751, -3.32, 7.05], [-3.834, -0.0, 7.05], [-1.918, 3.319, 7.05], [-0.001, -0.0, 7.05], [-5.751, 1.106, 8.576], [-3.834, 4.426, 8.576], [-3.834, -2.214, 8.576], [-1.918, 1.106, 8.576], [-7.668, -2.214, 8.576], [-9.584, 1.106, 8.576], [-7.666, 0.0, 9.373], [-5.75, 3.32, 9.373], [-5.75, -3.32, 9.373], [-3.833, 0.0, 9.373], [-1.917, 3.32, 9.373], [0.0, 0.0, 9.373], [-3.829, 2.225, 10.218], [-9.619, -1.084, 10.222], [-1.917, -1.119, 10.221], [-7.67, -4.462, 10.218], [-5.725, -1.092, 10.202], [-7.658, 2.211, 10.239], [-7.682, -0.055, 11.775], [-5.73, 3.346, 11.837], [-5.799, -3.317, 11.757], [-3.771, 0.018, 11.817], [-1.875, 3.357, 11.796], [-0.068, -0.028, 11.902], [-3.836, 2.224, 12.526], [-9.584, -1.094, 12.518], [-1.954, -1.131, 12.558], [-7.654, -4.418, 12.512], [-5.742, -1.109, 12.493], [-7.676, 2.202, 12.518], [-5.78, 1.044, 13.452], [-3.764, 4.284, 13.665], [-3.907, -2.231, 13.376], [-2.032, 1.321, 13.691], [-7.553, -2.19, 13.625], [-9.561, 1.124, 13.355], [-12.74, 2.287, 15.336], [-10.53, 3.474, 15.286], [-8.197, 4.56, 15.261], [-13.658, -1.017, 15.576], [-11.466, 0.111, 15.466], [-9.237, 1.229, 15.267], [-6.966, 2.343, 15.467], [-12.414, -3.179, 15.325], [-10.236, -2.076, 15.342], [-11.776, 5.625, 15.272], [-9.519, 6.866, 15.265], [-14.874, 1.133, 15.347], [-14.476, 2.871, 17.131], [-12.274, 3.987, 17.095], [-9.995, 5.126, 17.069], [-7.821, 6.202, 17.125], [-13.19, 0.691, 17.205], [-10.961, 1.827, 17.113], [-8.769, 2.905, 17.076], [-6.501, 3.955, 17.186], [-11.903, -1.563, 17.195], [-9.663, -0.438, 17.104], [-7.475, 0.637, 17.099], [-5.176, 1.783, 17.115], [-12.725, 2.33, 18.944], [-10.489, 3.437, 18.944], [-8.253, 4.543, 18.944], [-13.684, -0.99, 18.944], [-11.448, 0.117, 18.944], [-9.212, 1.224, 18.944], [-6.976, 2.33, 18.944], [-12.406, -3.203, 18.944], [-10.17, -2.096, 18.944], [-11.767, 5.65, 18.944], [-9.531, 6.756, 18.944], [-14.962, 1.224, 18.944], [-14.482, 2.884, 20.725], [-12.246, 3.99, 20.725], [-10.01, 5.097, 20.725], [-7.774, 6.203, 20.725], [-13.205, 0.67, 20.725], [-10.969, 1.777, 20.725], [-8.732, 2.884, 20.725], [-6.496, 3.99, 20.725], [-11.927, -1.543, 20.725], [-9.691, -0.436, 20.725], [-7.455, 0.67, 20.725], [-5.219, 1.777, 20.725]]}, "structure_relaxed_by_DFT": {"cell_angstrom": [[-3.833, 6.639, 0.0], [-7.666, -6.639, 0.0], [0.0, 0.0, 26.225]], "elements": ["O", "O", "O", "O", "O", "O", "Ce", "Ce", "Ce", "Ce", "Ce", "Ce", "O", "O", "O", "O", "O", "O", "O", "O", "O", "O", "O", "O", "Ce", "Ce", "Ce", "Ce", "Ce", "Ce", "O", "O", "O", "O", "O", "O", "O", "O", "O", "O", "O", "O", "Ce", "Ce", "Ce", "Ce", "Ce", "Ce", "O", "O", "O", "O", "O", "O", "Cu", "Cu", "Cu", "Cu", "Cu", "Cu", "Cu", "Cu", "Cu", "Cu", "Cu", "Cu", "Cu", "Cu", "Cu", "Cu", "Cu", "Cu", "Cu", "Cu", "Cu", "Cu", "Cu", "Cu", "Cu", "Cu", "Cu", "Cu", "Cu", "Cu", "Cu", "Cu", "Cu", "Cu", "Cu", "Cu", "Cu", "Cu", "Cu", "Cu", "Cu", "Cu", "Cu", "Cu", "Cu", "Cu", "Cu", "Cu"], "positions_angstrom": [[-3.835, 2.213, 5.5], [-9.584, -1.107, 5.5], [-1.918, -1.107, 5.5], [-7.668, -4.427, 5.5], [-5.751, -1.107, 5.5], [-7.668, 2.213, 5.5], [-5.751, 1.107, 6.263], [-3.835, 4.426, 6.263], [-3.835, -2.213, 6.263], [-1.918, 1.107, 6.263], [-7.668, -2.213, 6.263], [-9.585, 1.107, 6.263], [-7.668, -0.0, 7.05], [-5.751, 3.319, 7.05], [-5.751, -3.32, 7.05], [-3.834, -0.0, 7.05], [-1.918, 3.319, 7.05], [-0.001, -0.0, 7.05], [-5.751, 1.106, 8.576], [-3.834, 4.426, 8.576], [-3.834, -2.214, 8.576], [-1.918, 1.106, 8.576], [-7.668, -2.214, 8.576], [-9.584, 1.106, 8.576], [-7.666, 0.0, 9.373], [-5.75, 3.32, 9.373], [-5.75, -3.32, 9.373], [-3.833, 0.0, 9.373], [-1.917, 3.32, 9.373], [0.0, 0.0, 9.373], [-3.832, 2.222, 10.21], [-9.616, -1.087, 10.22], [-1.921, -1.119, 10.234], [-7.674, -4.461, 10.214], [-5.73, -1.096, 10.2], [-7.659, 2.214, 10.227], [-7.677, -0.048, 11.761], [-5.725, 3.334, 11.825], [-5.802, -3.318, 11.753], [-3.782, 0.027, 11.807], [-1.882, 3.348, 11.778], [-0.066, -0.027, 11.881], [-3.834, 2.218, 12.501], [-9.588, -1.092, 12.486], [-1.962, -1.134, 12.529], [-7.662, -4.429, 12.482], [-5.753, -1.112, 12.475], [-7.678, 2.199, 12.486], [-5.778, 1.046, 13.44], [-3.757, 4.297, 13.648], [-3.891, -2.223, 13.346], [-2.007, 1.309, 13.671], [-7.578, -2.184, 13.612], [-9.568, 1.108, 13.334], [-12.723, 2.27, 15.318], [-10.524, 3.483, 15.246], [-8.175, 4.552, 15.236], [-13.651, -1.01, 15.556], [-11.455, 0.109, 15.449], [-9.24, 1.238, 15.24], [-6.957, 2.343, 15.446], [-12.416, -3.165, 15.296], [-10.224, -2.079, 15.32], [-11.777, 5.643, 15.254], [-9.509, 6.866, 15.251], [-14.87, 1.135, 15.333], [-14.471, 2.872, 17.089], [-12.267, 3.987, 17.063], [-9.991, 5.123, 17.028], [-7.814, 6.204, 17.097], [-13.184, 0.689, 17.174], [-10.958, 1.831, 17.076], [-8.764, 2.906, 17.04], [-6.493, 3.959, 17.152], [-11.898, -1.563, 17.16], [-9.657, -0.443, 17.071], [-7.468, 0.644, 17.072], [-5.168, 1.79, 17.083], [-12.72, 2.332, 18.892], [-10.484, 3.438, 18.892], [-8.248, 4.545, 18.892], [-13.678, -0.988, 18.892], [-11.442, 0.119, 18.892], [-9.206, 1.225, 18.892], [-6.97, 2.332, 18.892], [-12.401, -3.201, 18.892], [-10.165, -2.094, 18.892], [-11.762, 5.652, 18.892], [-9.526, 6.758, 18.892], [-14.956, 1.225, 18.892], [-14.477, 2.885, 20.672], [-12.241, 3.992, 20.672], [-10.005, 5.098, 20.672], [-7.769, 6.205, 20.672], [-13.199, 0.672, 20.672], [-10.963, 1.779, 20.672], [-8.727, 2.885, 20.672], [-6.491, 3.992, 20.672], [-11.922, -1.541, 20.672], [-9.686, -0.434, 20.672], [-7.45, 0.672, 20.672], [-5.213, 1.779, 20.672]]}, "notes_on_the_results": {"warnings": ["The ceramic's top, from which the height is taken, is at its highest O, and 0.43 Å above the bare face's. Of the atoms in its outer 1 Å, 5 of 6 O have risen by 0.10 to 0.43 Å. The rest have kept their heights within 0.1 Å."]}, "run_times": ["search of a film's placings with PET-MAD (102 atoms): 85 s on 16 vCPUs (Intel Xeon).", "r²SCAN+rVV10 relaxation of a slab, 3 runs (54 to 102 atoms): 240 to 1,715 s each on 16 vCPUs (AMD EPYC).", "r²SCAN+rVV10 relaxation of a slab, 2 runs (48 atoms): 37 to 221 s each on 16 vCPUs (AMD EPYC, Intel Xeon).", "r²SCAN+rVV10 levels of a slab (102 atoms): 871 s on 16 vCPUs (Intel Xeon)."]}